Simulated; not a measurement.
{"formula": "Sc3Mg2Hf2", "space_group": "Cmmm", "property": "plasma frequency and Fermi velocity", "method": {"name": "r²SCAN", "program": "The DFT code and BoltzTraP2 26.3.1", "known_error": "In our tests on 28 metals, its plasma frequencies missed the measured ones by 13% in the median and were mostly too high, most of all in the magnets Fe and FeSn, at 1.7 and 2.6 times the measured."}, "notes": ["BoltzTraP2 interpolated the bands from 605 irreducible k-points. The sums over the Fermi surface are at 300 K, without spin–orbit coupling. The plasma frequency is Drude's, unscreened. All electrons are taken to have one mean free path λ, which isn't calculated. Correlations that make electrons heavier are left out."], "values": {"plasma_frequency_eV": 2.44, "rms_fermi_velocity_1e5_m_per_s": 2.9, "resistivity_times_mean_free_path_1e-16_ohm_m2": 26.2, "lowest_plasma_frequency_eV": 1.79, "highest_plasma_frequency_eV": 2.85, "resistivity_times_mean_free_path_along_best_axis_1e-16_ohm_m2": 22.6, "resistivity_times_mean_free_path_along_worst_axis_1e-16_ohm_m2": 37.3}, "structure": {"cell": {"a": 4.951, "b": 21.218, "c": 3.129}, "sites": [["Sc", "2a", 0, 0, 0], ["Sc", "4i", 0, 0.1523, 0], ["Mg", "4j", 0, 0.4268, 0.5], ["Hf", "4j", 0, 0.2794, 0.5]], "relaxed_in": "r²SCAN", "starting_structure": "a calculated one from the Alexandria database"}, "ground_state": {"method": "r²SCAN", "program": "dft", "energy_above_hull_meV_per_atom": 68, "magnetic_order": "none"}, "notes_on_the_results": {"notes": ["The plasma frequency is 2.85 eV along c, 2.55 along a and 1.79 along b, with a root mean square of 2.44. On their own k-mesh, these sums have 0.63 states per eV and atom at the Fermi level.", "The resistivity times λ is 22.6 × 10⁻¹⁶ Ω m² along c, 23.0 along a and 37.3 along b, with a harmonic mean of 26.2."]}, "run_times": {"this_property": ["r²SCAN single point with band energies (7 atoms, 256 k-points, bands at 98 k-points): 26 s on 4 vCPUs (Intel Xeon).", "r²SCAN single point with band energies, 4 runs (7 atoms, 256 k-points): from 10 s (bands at 233 k-points) to 16 s (bands at 320 k-points) on 16 vCPUs, summing to 49 s.", "BoltzTraP2, band interpolation and Boltzmann transport, 3 runs (7 atoms, 8 bands): from 4 s (98 irreducible k-points) to 6 s (605 irreducible k-points) on 4 vCPUs (AMD EPYC), summing to 14 s.", "Together these used 16 vCPU-minutes."]}}